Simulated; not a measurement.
{"series": "On amorphous AlOF, AlL₃ hands one L to one Al atom, and leaves with one of the surface's halogen atoms", "what_changes": "the ligand L", "about": "These values are gathered from the members' own records, and the series may have further members that aren't given here. A pair of members is compared in the methods that have both. The methods disagree on it if two put it in opposite orders, each by more than any stated margin, and it's otherwise too close to tell if one is within that margin. Signs are counted likewise. A percentage is null where the mean size is within the margin. Agreement between methods doesn't show that they're right.", "quantities": [{"quantity": "the reaction energy, in eV", "methods_and_checks": ["A model of a step in thermal atomic layer etching. Materials and reagents are varied systematically, so this pair needn't be a known or workable etch. A star marks what is bound to the surface. Each gas is the one written molecule, though some would condense or form dimers, as those of Al and Ga do strongly. Plane-wave PAW DFT on slabs in the DFT code, with no zero-point terms. A learned potential proposed the structures, r²SCAN+rVV10 converged them, and any other method is a single point on those. This sort missed our check against the temperatures at which chlorosilanes begin to exchange Cl for F on fluoride powders, which tests only an order. Over 14 cases, the path's highest point over the free reagent in r²SCAN+rVV10 put 16 of 22 like pairs (73%) in the measured order, where the mark was 75% and chance gives 50%. No other reagent or sort of surface was tested. Si(CH₃)₄, which doesn't react, lay above SiCl₄ on 5 of the 5 fluorides that have both values, where the mark was 5 of 6. No single step's measured barrier was found. RPBE has no dispersion term, so can put a state that dispersion binds, as it does a large adsorbed molecule, far too high. The methods' agreement is therefore also counted without it. A search with twice the effort and another seed led DFT to a highest saddle or a product over 0.1 eV lower in 8 of 28 repeated cases (by up to 1.19 eV), and to another sort of outcome in 3. On bare oxides alone, it found a lower one in 4 of 7. "], "members": [{"member": "CH₃", "note": "F* + Al(CH₃)₃ → CH₃* + AlF(CH₃)₂. The surfaces before and after are each in the lowest form that was found with the ligand on that atom, and not the path's own. Any moves count from a rebuilt surface, 0.21 eV below the prepared one in r²SCAN+rVV10, in which the Al atom has 4 F and 2 O as neighbours. An O and an F have also traded sites about 5 Å from that atom, which gives 0.05 eV of that gain. Its own record lists a doubt.", "r²SCAN+rVV10": -0.03, "rev-vdW-DF2": -0.1, "RPBE": 0.08, "HSE06-D3(BJ)": -0.09, "ωB97M-V": -0.09}, {"member": "Cl", "note": "F* + AlCl₃ → Cl* + AlFCl₂. The surfaces before and after are each in the lowest form that was found with the ligand on that atom, and not the path's own. In that form, 1 of the surface's own O has changed site. That state's energy includes this, on which the methods can differ much. Any moves count from a rebuilt surface, 0.21 eV below the prepared one in r²SCAN+rVV10, in which the Al atom has 4 F and 2 O as neighbours. An O and an F have also traded sites about 5 Å from that atom, which gives 0.05 eV of that gain. Its own record lists a doubt.", "r²SCAN+rVV10": 0.05, "rev-vdW-DF2": 0.08, "RPBE": 0.18, "HSE06-D3(BJ)": 0.02, "ωB97M-V": 0.05}, {"member": "C₂H₅", "note": "F* + Al(C₂H₅)₃ → C₂H₅* + AlF(C₂H₅)₂. The surfaces before and after are each in the lowest form that was found with the ligand on that atom, and not the path's own. Any moves count from a rebuilt surface, 0.21 eV below the prepared one in r²SCAN+rVV10, in which the Al atom has 4 F and 2 O as neighbours. An O and an F have also traded sites about 5 Å from that atom, which gives 0.05 eV of that gain. Its own record lists a doubt.", "r²SCAN+rVV10": -0.07, "rev-vdW-DF2": -0.13, "RPBE": 0.12, "HSE06-D3(BJ)": -0.14, "ωB97M-V": -0.14}], "agreement": {"margin": 0.03, "all methods but RPBE": {"on_each_member's_sign": {"agree": 1, "disagree": 0, "too_close_to_tell": 2}, "on_each_pair's_order": {"agree": 2, "disagree": 0, "too_close_to_tell": 1}}, "all methods": {"on_each_member's_sign": {"agree": 0, "disagree": 2, "too_close_to_tell": 1}, "on_each_pair's_order": {"agree": 2, "disagree": 1}}, "rev-vdW-DF2 against r²SCAN+rVV10": {"on_each_member's_sign": {"agree": 2, "disagree": 0, "too_close_to_tell": 1}, "on_each_pair's_order": {"agree": 2, "disagree": 0, "too_close_to_tell": 1}, "mean_difference": -0.0333, "mean_absolute_difference_as_percent_of_the_mean_size": 106.7, "mean_absolute_difference_in_changes_between_members_as_percent_of_their_mean_size": 83.3}, "HSE06-D3(BJ) against r²SCAN+rVV10": {"on_each_member's_sign": {"agree": 1, "disagree": 0, "too_close_to_tell": 2}, "on_each_pair's_order": {"agree": 3, "disagree": 0}, "mean_difference": -0.0533, "mean_absolute_difference_as_percent_of_the_mean_size": 106.7, "mean_absolute_difference_in_changes_between_members_as_percent_of_their_mean_size": 33.3}, "ωB97M-V against r²SCAN+rVV10": {"on_each_member's_sign": {"agree": 2, "disagree": 0, "too_close_to_tell": 1}, "on_each_pair's_order": {"agree": 3, "disagree": 0}, "mean_difference": -0.0433, "mean_absolute_difference_as_percent_of_the_mean_size": 86.7, "mean_absolute_difference_in_changes_between_members_as_percent_of_their_mean_size": 58.3}, "RPBE against r²SCAN+rVV10": {"on_each_member's_sign": {"agree": 1, "disagree": 1, "too_close_to_tell": 1}, "on_each_pair's_order": {"agree": 2, "disagree": 1}, "mean_difference": 0.143, "mean_absolute_difference_as_percent_of_the_mean_size": 286.7, "mean_absolute_difference_in_changes_between_members_as_percent_of_their_mean_size": 66.7}}}]}